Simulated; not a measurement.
{"material": "amorphous HfO₂", "defect": "Co in place of Hf", "method": "These results are calculated by density functional theory, in the hybrid HSE06 unless a key names another functional. The film is modelled by 6 periodic cells, with no surface, which were chosen from 12 for a low energy and a wide gap. First the learned potential PET-MAD-S 1.6 quenched them from the melt at about 70 K/ps, with springs to keep hot anions from pairing. r²SCAN then aged each by keeping whichever of over 100 local disturbances lowered it, and r²SCAN+rVV10 relaxed it to zero stress. Plain r²SCAN then relaxed its atoms once more. Each site is a random Hf atom of a cell. The film only relaxes about the defect, and isn't melted or annealed with it, so an impurity that was there during growth may be bonded otherwise. Our plane-wave PAW DFT code relaxed each charge at fixed volume and spin, first in r²SCAN (500 eV) from distorted starts and from the neighbouring charges' structures, and then in HSE06 (450 eV) from the best of those, and at some sites also from the bond that two holes make in the cell with nothing added, at Γ. Spin–orbit coupling and zero-point motion are left out. Charged cells have Kumagai and Oba's correction, and vertical levels that of Gake et al., both in our own code, with the film's dielectric constants from perturbation theory in r²SCAN, at Γ in one to three of its cells. A carrier that is trapped away from the defect gets a point charge of its own, even in a neutral cell. Where such a neutral has one pair and no spin, the defect's point charge is shifted by the dipole of the ions' moves. With a distant carrier the correction is rough, and can be off by more than the error stated below.", "known_error": "In our tests, mostly on vacancies, H and main-group guests in oxides and nitrides, a site's thermodynamic level in HSE06 moved by 0.05 eV in VASP at the same structures (root mean square), by 0.2 in a cell four times as large, and by 0.2 with 60% more starts, which moved a mean of six sites by 0.1. Most hardly moved, and a few by 1 eV or more. Those starts moved HSE06's vertical levels by 0.4 eV, and formation energies in both HSE06 and r²SCAN by 0.2, apart from two sites in Si₃N₄. Where we compared them, HSE06's gaps of such cells lay from about 1.5 eV under measured ones (SiO₂ and AlN) to about 1 over (Nb₂O₅), so whether a level near an edge is in a real film's gap isn't settled.", "check_against_measurements": "In HSE06, eleven vertical levels in amorphous oxides were 0.9 eV from measured absorption, photoemission and detrapping energies (root mean square), which misses our bar of 0.6, though an absorption also has the attraction that these leave out. The error in a change was 1.2 eV, against 2.1 for predicting none. HSE06's thermodynamic levels in two silicate glasses failed against redox potentials in melts: under 80% of pairs were in order, and changes were worse than predicting none. A melt compensates each charge and these cells don't, and the errors follow the defect's charge, by about 1 eV for each unit.", "definitions": "A level is the Fermi level at which two relaxed charges are equal in energy, whatever barrier lies between them. A vertical level keeps the atoms of its first charge, and has no attraction between electron and hole. Each method's edges are its own highest filled and lowest empty levels of the same cell with nothing added. They can be tail states, and they and the film's own traps can lie on the miscoordinated atoms that a fast quench leaves. U is the level at which a charge gains an electron less that at which it loses one. It is given only at sites where every carrier is on or beside the defect, and the spin on the Co changes in both steps with no bond between anions made or broken, so its mean needn't be the difference of the mean levels. A carrier counts as spread if under about half of it lies in a sphere of 15 atoms' volume. So small a cell can't hold a shallow, hydrogen-like state. A state with no unpaired electron is spin-restricted. Each method has its own state of each charge, which is the lowest that it found before any correction, except that one with a spread carrier has to be 0.7 eV lower to count, and one with a carrier trapped elsewhere 0.5 eV. Charges that weren't tried can be lower, as the film itself can trap further carriers. A bond is any contact within 0.45 Å of the covalent radii's sum that no third atom bridges at over 80°. But two cations, or two anions, that have two N or O neighbours in common count as bonded only if they share a filled orbital near the gap. Formation energies have the Fermi level at the method's own valence edge, and exchange atoms with fcc Co and hcp Hf. They leave out what the glass itself gained, where undoing the defect shows a gain. If the Co held all the change, its formal valence would be the charge plus 4.", "charges_tried": ["+1", "0", "−1", "−2", "−3"], "sites": 6, "levels": [{"charges": "+1/0", "above_valence_edge_in_hse06_ev": null, "below_conduction_edge_in_hse06_ev": null, "above_valence_edge_by_site_in_hse06_ev": [null, null, 1.57, null, null, 2.34], "above_valence_edge_where_all_carriers_are_on_or_beside_the_defect_in_hse06_ev": null, "above_valence_edge_in_r2scan_ev": null, "notes_on_hse06": ["At 4 of the 6 sites there is no value, as at charge +1 and 0 two holes may do better in the bond that they make in the cell with nothing added, which the search didn't settle.", "At 1 of the 6 sites a carrier lies mainly on the film's atoms beyond the defect's first neighbours at charge +1, in a trap that the film has anyway or that the defect made."]}, {"charges": "0/−1", "above_valence_edge_in_hse06_ev": null, "below_conduction_edge_in_hse06_ev": null, "above_valence_edge_by_site_in_hse06_ev": [null, null, 1.4, null, null, 0.73], "above_valence_edge_in_r2scan_ev": null, "notes_on_hse06": ["At 4 of the 6 sites there is no value, as at charge 0 two holes may do better in the bond that they make in the cell with nothing added, which the search didn't settle.", "At 2 of the 6 sites the spin changes on the atoms beside the Co, and hardly on the Co itself."]}, {"charges": "−1/−2", "above_valence_edge_in_hse06_ev": {"mean": 2.05, "standard_deviation": 0.39, "sites": 6}, "below_conduction_edge_in_hse06_ev": {"mean": 3.56, "standard_deviation": 0.32, "sites": 6}, "above_valence_edge_by_site_in_hse06_ev": [2.41, 1.37, 2.31, 1.97, 1.92, 2.33], "above_valence_edge_in_r2scan_ev": {"mean": 1.69, "standard_deviation": 0.39, "sites": 6}}, {"charges": "−2/−3", "above_valence_edge_in_hse06_ev": {"mean": 4.94, "standard_deviation": 0.29, "sites": 6}, "below_conduction_edge_in_hse06_ev": {"mean": 0.67, "standard_deviation": 0.23, "sites": 6}, "above_valence_edge_by_site_in_hse06_ev": [5.02, 4.87, 5.35, 4.5, 5.13, 4.79], "above_valence_edge_where_all_carriers_are_on_or_beside_the_defect_in_hse06_ev": {"mean": 4.86, "standard_deviation": 0.24, "sites": 5}, "above_valence_edge_in_r2scan_ev": {"mean": 3.92, "standard_deviation": 0.57, "sites": 6}, "notes_on_hse06": ["At 1 of the 6 sites a carrier lies mainly on the film's atoms beyond the defect's first neighbours at charge −3, in a trap that the film has anyway or that the defect made."]}, {"charges": "+1/−1", "above_valence_edge_in_hse06_ev": null, "below_conduction_edge_in_hse06_ev": null, "above_valence_edge_by_site_in_hse06_ev": [null, null, 1.49, null, null, 1.54], "above_valence_edge_where_all_carriers_are_on_or_beside_the_defect_in_hse06_ev": null, "above_valence_edge_in_r2scan_ev": null, "notes_on_hse06": ["At 4 of the 6 sites there is no value, as at charge +1 two holes may do better in the bond that they make in the cell with nothing added, which the search didn't settle.", "At 1 of the 6 sites a carrier lies mainly on the film's atoms beyond the defect's first neighbours at charge +1, in a trap that the film has anyway or that the defect made."]}], "vertical_levels": [{"from_charge": "+1", "to_charge": "0", "above_valence_edge_in_hse06_ev": null, "below_conduction_edge_in_hse06_ev": null, "above_valence_edge_by_site_in_hse06_ev": [null, null, 2.81, null, null, null], "notes_on_hse06": ["At 5 of the 6 sites there is no value, as a carrier lay away from the defect, the orbital nearest the gap wasn't the defect's, the changed state wasn't found on it, a calculation failed, or a relaxed state is in doubt. Any mean leaves such sites out."]}, {"from_charge": "0", "to_charge": "+1", "above_valence_edge_in_hse06_ev": null, "below_conduction_edge_in_hse06_ev": null, "above_valence_edge_by_site_in_hse06_ev": [null, null, -0.17, null, null, null], "notes_on_hse06": ["At 5 of the 6 sites there is no value, as a carrier lay away from the defect, the orbital nearest the gap wasn't the defect's, the changed state wasn't found on it, a calculation failed, or a relaxed state is in doubt. Any mean leaves such sites out.", "At 1 of the 6 sites it lies within the valence band."]}, {"from_charge": "0", "to_charge": "−1", "above_valence_edge_in_hse06_ev": null, "below_conduction_edge_in_hse06_ev": null, "above_valence_edge_by_site_in_hse06_ev": [null, null, 3.04, null, null, 1.73], "notes_on_hse06": ["At 4 of the 6 sites there is no value, as a carrier lay away from the defect, the orbital nearest the gap wasn't the defect's, the changed state wasn't found on it, a calculation failed, or a relaxed state is in doubt. Any mean leaves such sites out."]}, {"from_charge": "−1", "to_charge": "0", "above_valence_edge_in_hse06_ev": {"mean": 0.14, "standard_deviation": 0.0, "sites": 2}, "below_conduction_edge_in_hse06_ev": {"mean": 5.56, "standard_deviation": 0.09, "sites": 2}, "above_valence_edge_by_site_in_hse06_ev": [0.14, null, 0.14, null, null, null], "notes_on_hse06": ["At 4 of the 6 sites there is no value, as a carrier lay away from the defect, the orbital nearest the gap wasn't the defect's, the changed state wasn't found on it, a calculation failed, or a relaxed state is in doubt. Any mean leaves such sites out."]}, {"from_charge": "−1", "to_charge": "−2", "above_valence_edge_in_hse06_ev": {"mean": 3.26, "standard_deviation": 0.48, "sites": 6}, "below_conduction_edge_in_hse06_ev": {"mean": 2.35, "standard_deviation": 0.44, "sites": 6}, "above_valence_edge_by_site_in_hse06_ev": [3.33, 2.44, 3.36, 3.64, 3.04, 3.76]}, {"from_charge": "−2", "to_charge": "−1", "above_valence_edge_in_hse06_ev": {"mean": 0.91, "standard_deviation": 0.44, "sites": 6}, "below_conduction_edge_in_hse06_ev": {"mean": 4.71, "standard_deviation": 0.37, "sites": 6}, "above_valence_edge_by_site_in_hse06_ev": [1.54, 0.36, 1.3, 0.57, 0.81, 0.88]}, {"from_charge": "−2", "to_charge": "−3", "above_valence_edge_in_hse06_ev": {"mean": 5.9, "standard_deviation": 0.19, "sites": 4}, "below_conduction_edge_in_hse06_ev": {"mean": -0.32, "standard_deviation": 0.1, "sites": 4}, "above_valence_edge_by_site_in_hse06_ev": [null, 5.69, null, 5.77, 6.08, 6.05], "notes_on_hse06": ["At 2 of the 6 sites there is no value, as a carrier lay away from the defect, the orbital nearest the gap wasn't the defect's, the changed state wasn't found on it, or a calculation failed. Any mean leaves such sites out.", "At 4 of the 6 sites it lies within the conduction band."]}, {"from_charge": "−3", "to_charge": "−2", "above_valence_edge_in_hse06_ev": {"mean": 3.67, "standard_deviation": 0.25, "sites": 5}, "below_conduction_edge_in_hse06_ev": {"mean": 1.92, "standard_deviation": 0.27, "sites": 5}, "above_valence_edge_by_site_in_hse06_ev": [3.54, 3.89, null, 3.32, 3.92, 3.67], "notes_on_hse06": ["At 1 of the 6 sites there is no value, as a carrier lay away from the defect, the orbital nearest the gap wasn't the defect's, the changed state wasn't found on it, or a calculation failed. Any mean leaves such sites out."]}], "u_by_charge_in_hse06_ev": {"−2": {"mean": 2.86, "standard_deviation": 0.46, "sites": 5}}, "states_in_hse06": [{"charge": "+1", "sites_by_where_its_carriers_lie": null, "sites_where_it_is_the_lowest_of_the_charges_tried_somewhere_in_the_gap": 2, "sites_where_the_lowest_charge_is_unknown_as_one_has_no_energy": 4, "sites_by_unpaired_electrons": null, "sites_by_element_with_most_spin": null, "sites_with_a_new_bond_between_anions": null, "spin_on_the_added_Co_where_the_state_has_unpaired_electrons": null, "bonds_of_the_added_Co": null, "formation_energy_in_r2scan_ev": null}, {"charge": "0", "sites_by_where_its_carriers_lie": null, "sites_where_it_is_the_lowest_of_the_charges_tried_somewhere_in_the_gap": 0, "sites_where_the_lowest_charge_is_unknown_as_one_has_no_energy": 4, "sites_by_unpaired_electrons": null, "sites_by_element_with_most_spin": null, "spin_on_the_added_Co_where_the_state_has_unpaired_electrons": null, "bonds_of_the_added_Co": null, "formation_energy_in_r2scan_ev": null}, {"charge": "−1", "sites_by_where_its_carriers_lie": {"on or beside the defect": 6}, "sites_where_it_is_the_lowest_of_the_charges_tried_somewhere_in_the_gap": 2, "sites_where_the_lowest_charge_is_unknown_as_one_has_no_energy": 4, "sites_by_unpaired_electrons": {"4": 6}, "sites_by_element_with_most_spin": {"Co": 6}, "spin_on_the_added_Co_where_the_state_has_unpaired_electrons": {"mean": 3.17, "standard_deviation": 0.03, "sites": 6}, "bonds_of_the_added_Co": {"O": {"mean_number": 5.2, "mean_length_angstrom": 2.01}}, "formation_energy_in_r2scan_ev": {"mean": 9.93, "standard_deviation": 0.39, "sites": 6}}, {"charge": "−2", "sites_by_where_its_carriers_lie": {"on or beside the defect": 6}, "sites_where_it_is_the_lowest_of_the_charges_tried_somewhere_in_the_gap": 2, "sites_where_the_lowest_charge_is_unknown_as_one_has_no_energy": 4, "sites_by_unpaired_electrons": {"3": 6}, "sites_by_element_with_most_spin": {"Co": 6}, "spin_on_the_added_Co_where_the_state_has_unpaired_electrons": {"mean": 2.74, "standard_deviation": 0.01, "sites": 6}, "bonds_of_the_added_Co": {"O": {"mean_number": 4.7, "mean_length_angstrom": 2.08}}, "formation_energy_in_r2scan_ev": {"mean": 11.63, "standard_deviation": 0.62, "sites": 6}}, {"charge": "−3", "sites_by_where_its_carriers_lie": {"on or beside the defect": 5, "some trapped elsewhere in the film": 1}, "sites_where_it_is_the_lowest_of_the_charges_tried_somewhere_in_the_gap": 2, "sites_where_the_lowest_charge_is_unknown_as_one_has_no_energy": 4, "sites_by_unpaired_electrons": {"2": 6}, "sites_by_element_with_most_spin": {"Co": 6}, "the_guests_spin_and_bonds_are_of": "the 5 of these sites with no carrier elsewhere", "spin_on_the_added_Co_where_the_state_has_unpaired_electrons": {"mean": 2.03, "standard_deviation": 0.06, "sites": 5}, "bonds_of_the_added_Co": {"O": {"mean_number": 4.4, "mean_length_angstrom": 2.13}}, "formation_energy_in_r2scan_ev": {"mean": 15.55, "standard_deviation": 0.97, "sites": 6}}], "film": {"cells": 6, "atoms_in_a_cell": {"Hf": 36, "O": 72}, "atoms_of_all_its_cells_by_number_of_bonds_in_r2scan": {"Hf": {"5": 4, "6": 77, "7": 113, "8": 20, "9": 2}, "O": {"2": 9, "3": 265, "4": 152, "5": 6}}, "density_in_r2scan_rvv10_g_per_cm3": 9.64, "static_dielectric_constant_in_r2scan": 19.14, "electronic_dielectric_constant_in_r2scan": 4.52, "gap_in_hse06_ev": 5.62, "gap_in_r2scan_ev": 4.49, "cells_found_to_trap_one_hole_stably_with_nothing_added_in_hse06": "6 of 6", "level_of_that_hole_above_valence_edge_in_hse06_ev": {"mean": 1.0, "standard_deviation": 0.14, "sites": 6}, "cells_found_to_trap_one_electron_stably_with_nothing_added_in_hse06": "5 of 5", "level_of_that_electron_above_valence_edge_in_hse06_ev": {"mean": 5.04, "standard_deviation": 0.13, "sites": 5}}, "run_times": ["a batch of r²SCAN relaxations in our DFT code, 190 runs (108 atoms): 15 to 1,103 s each on 16 vCPUs (AMD EPYC, Intel Xeon).", "a batch of HSE06 relaxations in our DFT code, 57 runs (108 atoms): 60 to 5,217 s each on 16 vCPUs (AMD EPYC).", "a batch of HSE06 single points in our DFT code, 6 runs (108 atoms): 886 to 1,472 s each on 16 vCPUs (AMD EPYC).", "a further HSE06 relaxation in our DFT code (108 atoms): 353 s on 16 vCPUs (Intel Xeon).", "a further HSE06 relaxation in our DFT code, 2 runs (108 atoms): 955 to 1,125 s each on 8 vCPUs (Intel Xeon).", "a further r²SCAN relaxation in our DFT code (108 atoms): 105 s on 16 vCPUs (Intel Xeon).", "a further r²SCAN relaxation in our DFT code, 2 runs (108 atoms): 125 to 134 s each on 8 vCPUs (Intel Xeon)."]}